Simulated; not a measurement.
{"material": "amorphous Ta₂O₅", "defect": "Si in place of O", "method": "These results are calculated by density functional theory, in the hybrid HSE06 unless a key names another functional. The film is modelled by 6 periodic cells, with no surface, which were chosen from 8 for a low energy and a wide gap. First the learned potential PET-MAD-S 1.6 quenched them from the melt at about 70 K/ps, with springs to keep hot anions from pairing. r²SCAN then aged each by keeping whichever of over 100 local disturbances lowered it, and r²SCAN+rVV10 relaxed it to zero stress. Plain r²SCAN then relaxed its atoms once more. Each site is a random O atom of a cell. The film only relaxes about the defect, and isn't melted or annealed with it, so an impurity that was there during growth may be bonded otherwise. Our plane-wave PAW DFT code relaxed each charge at fixed volume and spin, first in r²SCAN (500 eV) from distorted starts and from the neighbouring charges' structures, and then in HSE06 (450 eV) from the best of those, at Γ. Spin–orbit coupling and zero-point motion are left out. Charged cells have Kumagai and Oba's correction, and vertical levels that of Gake et al., both in our own code, with the film's dielectric constants from perturbation theory in r²SCAN, at Γ in one to three of its cells.", "known_error": "In our tests, mostly on vacancies, H and main-group guests in oxides and nitrides, a site's thermodynamic level in HSE06 moved by 0.05 eV in VASP at the same structures (root mean square), by 0.2 in a cell four times as large, and by 0.2 with 60% more starts, which moved a mean of six sites by 0.1. Most hardly moved, and a few by 1 eV or more. Those starts moved HSE06's vertical levels by 0.4 eV, and formation energies in both HSE06 and r²SCAN by 0.2, apart from two sites in Si₃N₄. Where we compared them, HSE06's gaps of such cells lay from about 1.5 eV under measured ones (SiO₂ and AlN) to about 1 over (Nb₂O₅), so whether a level near an edge is in a real film's gap isn't settled.", "check_against_measurements": "In HSE06, eleven vertical levels in amorphous oxides were 0.9 eV from measured absorption, photoemission and detrapping energies (root mean square), which misses our bar of 0.6, though an absorption also has the attraction that these leave out. The error in a change was 1.2 eV, against 2.1 for predicting none. HSE06's thermodynamic levels in two silicate glasses failed against redox potentials in melts: under 80% of pairs were in order, and changes were worse than predicting none. A melt compensates each charge and these cells don't, and the errors follow the defect's charge, by about 1 eV for each unit.", "definitions": "A level is the Fermi level at which two relaxed charges are equal in energy, whatever barrier lies between them. A vertical level keeps the atoms of its first charge, and has no attraction between electron and hole. Each method's edges are its own highest filled and lowest empty levels of the same cell with nothing added. They can be tail states, and they and the film's own traps can lie on the miscoordinated atoms that a fast quench leaves. U is the level at which a charge gains an electron less that at which it loses one. It is given only at sites where every carrier is on or beside the defect, so its mean needn't be the difference of the mean levels. A carrier counts as spread if under about half of it lies in a sphere of 15 atoms' volume. So small a cell can't hold a shallow, hydrogen-like state. A state with no unpaired electron is spin-restricted. Each method has its own state of each charge, which is the lowest that it found, except that one with a spread carrier has to be 0.7 eV lower to count, and one with a carrier trapped elsewhere 0.5 eV. Charges that weren't tried can be lower, as the film itself can trap further carriers. A bond is any contact within 0.45 Å of the covalent radii's sum that no third atom bridges at over 80°. Formation energies have the Fermi level at the method's own valence edge, and exchange atoms with Si and O₂ molecules. They leave out what the glass itself gained, where undoing the defect shows a gain. An atom's spin or share is that in its Voronoi cell.", "charges_tried": ["+2", "+1", "0", "−1", "−2"], "site": "1 of 6", "place_angstrom": [5.21, 3.06, 1.51], "bonds_of_the_O_that_was_there_in_r2scan": "Ta at 1.89, Ta at 1.93 Å", "the_host_cells_atoms_by_number_of_bonds_in_r2scan": {"O": {"2": 53, "3": 22}, "Ta": {"5": 9, "6": 20, "7": 1}}, "structure_before_relaxing_made_from_the_r2scan_host": {"lattice_angstrom": [[11.413, -0.349, -0.217], [-0.349, 11.32, 0.13], [-0.217, 0.13, 11.125]], "positions_angstrom": {"O1": [8.39, 8.03, 9.64], "O2": [7.69, 10.3, 8.72], "O3": [4.25, 1.83, 8.13], "O4": [6.27, 1.08, 4.28], "O5": [5.85, 6.81, 9.1], "O6": [4.13, 5.44, 6.31], "O7": [10.69, 1.02, 4.06], "O8": [8.63, 0.53, 6.04], "O9": [5.92, 9.08, 10.5], "O10": [3.2, 9.25, 10.87], "O11": [-0.06, 3.34, 7.17], "O12": [9.57, 10.36, 0.02], "O13": [6.86, 10.73, 1.04], "O14": [0.57, 10.47, 2.25], "O15": [1.5, 1.7, 1.94], "O16": [8.65, 8.27, 1.44], "O17": [6.28, 3.87, 9.94], "O18": [6.14, 5.51, 0.68], "O19": [3.11, 7.39, 8.04], "O20": [9.28, 5.94, 2.8], "O21": [1.87, -0.03, 10.65], "O22": [9.98, 3.54, 9.46], "O23": [7.25, 4.32, 3.04], "O24": [9.88, 3.52, 2.8], "O25": [8.43, 2.85, 4.96], "O26": [3.79, 1.83, 3.54], "O27": [4.26, 0.06, 5.82], "O28": [0.79, 9.4, 8.11], "O29": [2.76, 4.32, 2.14], "O30": [4.85, 0.27, 10.2], "O31": [7.99, 2.65, 7.74], "O32": [5.07, 8.6, 1.82], "O33": [8.62, 4.3, 0.26], "O34": [10.56, 4.83, 5.13], "O35": [10.38, 7.06, 7.51], "O36": [-0.1, 9.56, 10.89], "O37": [4.64, -0.11, 1.82], "O38": [7.36, 7.9, 7.12], "O39": [9.51, 7.58, 5.26], "O40": [2.03, 5.76, 4.74], "O41": [10.84, 8.05, 3.03], "O42": [1.51, 5.67, 7.2], "O43": [3.31, 2.27, -0.01], "O44": [3.38, 6.04, 10.67], "O45": [-0.06, 10.22, 5.11], "O46": [5.37, 9.81, 4.08], "O47": [7.79, 2.05, 1.37], "O48": [1.08, 4.5, 9.56], "O49": [0.58, 5.94, 2.25], "O50": [5.66, 3.14, 6.14], "O51": [4.26, 6.37, 3.05], "O52": [8.23, 5.36, 8.29], "O53": [10.3, 0.76, 1.53], "O54": [6.51, 0.71, 7.27], "O55": [1.75, 1.97, 8.68], "O56": [1.31, 8.18, 5.63], "O57": [0.87, 3.44, 4.14], "O58": [4.16, 7.89, 5.22], "O59": [0.0, 1.75, 10.65], "O60": [-0.08, 3.71, 1.16], "O61": [7.08, 7.5, 3.71], "O62": [2.76, 10.75, 8.67], "O63": [1.24, 7.51, 9.92], "O64": [10.34, 6.47, 0.13], "O65": [8.16, 1.45, 9.95], "O66": [2.15, 7.98, 2.87], "O67": [8.76, 9.84, 3.85], "O68": [7.89, 5.47, 5.55], "O69": [9.85, 9.88, 6.76], "O70": [5.2, 9.53, 7.87], "O71": [10.32, 0.97, 8.2], "O72": [2.59, 10.44, 4.03], "O73": [3.85, 4.58, 8.75], "O74": [2.52, 3.27, 6.22], "Ta75": [1.1, 9.34, 3.69], "Ta76": [3.37, 2.61, 1.91], "Ta77": [4.61, 0.02, 3.74], "Ta78": [1.64, 9.44, 9.86], "Ta79": [-0.04, 2.52, 2.77], "Ta80": [3.16, 1.22, 9.7], "Ta81": [8.88, 4.51, 4.22], "Ta82": [5.29, 7.96, 3.55], "Ta83": [5.01, 10.03, 0.52], "Ta84": [5.13, 5.49, 10.12], "Ta85": [-0.27, 8.85, 6.7], "Ta86": [9.63, 10.88, 5.09], "Ta87": [9.72, 8.22, -0.1], "Ta88": [4.08, 3.7, 7.03], "Ta89": [6.92, 3.82, 1.33], "Ta90": [2.92, 6.97, 6.23], "Ta91": [0.11, 2.85, 9.08], "Ta92": [0.8, 4.33, 5.88], "Ta93": [10.36, 4.92, 1.32], "Ta94": [4.39, 11.24, 7.65], "Ta95": [8.16, 3.8, 9.28], "Ta96": [2.38, 6.06, 2.94], "Ta97": [8.63, 6.63, 6.84], "Ta98": [8.56, 0.57, 0.56], "Ta99": [8.53, 0.69, 8.09], "Ta100": [6.61, 8.67, 8.83], "Ta101": [0.32, 0.05, 0.55], "Ta102": [9.0, 7.9, 3.32], "Ta103": [2.12, 6.02, 9.21], "Ta104": [7.01, 1.89, 5.72], "Si105": [5.21, 3.06, 1.51]}}, "gap_in_hse06_ev": 4.85, "gap_in_r2scan_ev": 3.75, "levels": [{"charges": "+2/+1", "above_valence_edge_in_hse06_ev": 4.15, "below_conduction_edge_in_hse06_ev": 0.71, "above_valence_edge_in_r2scan_ev": 3.38, "notes_on_hse06": ["Here a carrier lies mainly on the film's atoms beyond the defect's first neighbours at charge +1, in a trap that the film has anyway or that the defect made."]}, {"charges": "+1/0", "above_valence_edge_in_hse06_ev": 4.33, "below_conduction_edge_in_hse06_ev": 0.52, "above_valence_edge_in_r2scan_ev": 3.73, "notes_on_hse06": ["Here a carrier lies mainly on the film's atoms beyond the defect's first neighbours at charge +1 and 0, in a trap that the film has anyway or that the defect made."]}, {"charges": "0/−1", "above_valence_edge_in_hse06_ev": 4.57, "below_conduction_edge_in_hse06_ev": 0.29, "above_valence_edge_in_r2scan_ev": 3.49, "notes_on_hse06": ["Here a carrier lies mainly on the film's atoms beyond the defect's first neighbours at charge 0 and −1, in a trap that the film has anyway or that the defect made."]}, {"charges": "−1/−2", "above_valence_edge_in_hse06_ev": 4.65, "below_conduction_edge_in_hse06_ev": 0.2, "above_valence_edge_in_r2scan_ev": 3.7, "notes_on_hse06": ["Here a carrier lies mainly on the film's atoms beyond the defect's first neighbours at charge −1, in a trap that the film has anyway or that the defect made."]}], "vertical_levels": [{"from_charge": "−2", "to_charge": "−1", "above_valence_edge_in_hse06_ev": 3.15, "below_conduction_edge_in_hse06_ev": 1.7}], "states_in_hse06": [{"charge": "+2", "unpaired_electrons": 0, "carriers": "on or beside the defect", "lowest_of_the_charges_tried_at_fermi_levels": "below 4.15 eV", "formation_energy_in_r2scan_ev": 0.12, "correction_included_in_hse06_ev": 0.42, "bonds_of_the_added_Si": "O at 1.70, O at 1.71, Ta at 2.52, Ta at 2.73 Å", "new_bonds_between_anions": ["O30–Si105 at 1.70 Å", "O37–Si105 at 1.71 Å"], "other_minima": [{"uncorrected_energy_over_this_in_hse06_ev": -0.4, "unpaired_electrons": 0, "carriers": "some trapped elsewhere in the film"}, {"uncorrected_energy_over_this_in_hse06_ev": 0.05, "unpaired_electrons": 2, "carriers": "some away from the defect"}], "unpaired_electrons_tried_in_either_method": [0, 2], "starts": {"HSE06": 3, "r²SCAN": 15}, "largest_force_ev_per_angstrom": 0.015, "relaxed_positions_of_atoms_that_moved_over_0.15_angstrom": {"O1": [8.26, 8.01, 9.75], "O2": [7.7, 10.14, 8.58], "O5": [5.79, 6.88, 9.43], "O6": [4.24, 5.5, 6.5], "O9": [5.75, 9.41, 10.35], "O10": [3.12, 9.32, 11.12], "O14": [0.59, 10.32, 2.18], "O15": [1.33, 1.53, 1.87], "O17": [5.92, 4.11, 8.85], "O18": [5.53, 4.48, 0.51], "O22": [9.73, 3.41, 9.33], "O27": [4.01, 0.12, 5.91], "O28": [0.95, 9.56, 8.13], "O29": [3.03, 4.46, 2.08], "O30": [4.7, 0.71, 10.85], "O31": [7.94, 2.54, 7.62], "O32": [5.19, 8.64, 1.95], "O33": [8.0, 4.04, -0.21], "O34": [10.64, 4.7, 5.01], "O35": [10.43, 7.24, 7.56], "O37": [5.0, 0.04, 2.03], "O40": [2.23, 5.69, 4.76], "O43": [3.03, 2.51, -0.11], "O44": [3.23, 6.11, 10.6], "O46": [5.29, 9.91, 4.23], "O47": [8.12, 1.93, 1.47], "O48": [0.81, 4.55, 9.53], "O49": [0.79, 6.03, 2.36], "O51": [4.52, 6.46, 3.15], "O52": [8.38, 5.45, 8.17], "O55": [1.62, 1.94, 8.63], "O57": [0.97, 3.33, 4.04], "O61": [7.17, 7.64, 3.9], "O62": [3.0, 10.79, 8.96], "O65": [8.0, 1.19, 9.89], "O66": [2.31, 7.97, 2.95], "O68": [8.02, 5.56, 5.5], "O73": [3.48, 4.58, 8.8], "O74": [2.67, 3.33, 6.27], "Ta76": [2.93, 2.61, 1.85], "Ta77": [4.5, 0.16, 3.99], "Ta80": [2.98, 1.34, 9.67], "Ta82": [5.39, 8.1, 3.78], "Ta83": [4.99, 9.94, 0.65], "Ta84": [4.88, 5.36, 10.0], "Ta85": [-0.15, 8.96, 6.75], "Ta88": [4.22, 3.76, 7.15], "Ta89": [7.0, 3.45, 1.31], "Ta91": [-0.08, 2.84, 9.07], "Ta93": [10.68, 5.05, 1.5], "Ta95": [7.95, 3.88, 9.0], "Ta96": [2.7, 6.08, 3.01], "Ta97": [8.71, 6.76, 6.79], "Ta98": [8.61, 0.4, 0.48], "Ta103": [1.93, 6.0, 9.19], "Si105": [5.09, 1.5, 1.14]}}, {"charge": "+1", "unpaired_electrons": 1, "carriers": "some trapped elsewhere in the film", "lowest_of_the_charges_tried_at_fermi_levels": "above 4.15 eV and below 4.33 eV", "formation_energy_in_r2scan_ev": 3.51, "correction_included_in_hse06_ev": 0.41, "bonds_of_the_added_Si": "O at 1.69, O at 1.70, O at 1.71, Ta at 2.77 Å", "new_bonds_between_anions": ["O30–Si105 at 1.71 Å", "O37–Si105 at 1.69 Å", "O43–Si105 at 1.70 Å"], "atoms_with_most_spin": [{"atom": "Ta102", "spin": 0.38, "from_the_added_atom_angstrom": 7.1, "bonds": "O at 1.87, O at 1.98, O at 2.02, O at 2.07, O at 2.07, O at 2.07 Å"}, {"atom": "Ta81", "spin": 0.21, "from_the_added_atom_angstrom": 5.9, "bonds": "O at 1.93, O at 1.93, O at 1.94, O at 1.99, O at 2.09, O at 2.09 Å"}], "trapped_pairs": [{"what": "a pair of electrons", "mainly_on": [{"atom": "Ta79", "share": 0.29, "from_the_added_atom_angstrom": 5.5, "bonds": "O at 1.96, O at 1.99, O at 2.02, O at 2.07, O at 2.09, O at 2.14 Å"}, {"atom": "Ta76", "share": 0.29, "from_the_added_atom_angstrom": 3.2, "bonds": "O at 1.91, O at 1.92, O at 2.00, O at 2.08, O at 2.24, O at 2.31 Å"}]}], "other_minima": [{"uncorrected_energy_over_this_in_hse06_ev": 0.33, "unpaired_electrons": 1}, {"uncorrected_energy_over_this_in_hse06_ev": 1.5, "unpaired_electrons": 1, "carriers": "on or beside the defect"}], "unpaired_electrons_tried_in_either_method": [1, 3], "starts": {"HSE06": 4, "r²SCAN": 18}, "largest_force_ev_per_angstrom": 0.013, "relaxed_positions_of_atoms_that_moved_over_0.15_angstrom": {"O1": [8.22, 7.98, 9.72], "O2": [7.71, 10.13, 8.49], "O3": [4.25, 1.78, 8.29], "O4": [6.13, 1.19, 4.31], "O5": [5.75, 6.9, 9.39], "O6": [4.27, 5.5, 6.55], "O7": [10.81, 1.02, 4.19], "O9": [5.8, 9.38, 10.34], "O10": [3.14, 9.35, 11.05], "O11": [0.14, 3.26, 7.13], "O12": [9.46, 10.2, -0.01], "O13": [6.86, 10.61, 1.18], "O14": [0.47, 10.11, 2.09], "O15": [1.19, 1.25, 1.76], "O16": [8.79, 8.09, 1.45], "O17": [5.88, 4.09, 8.85], "O18": [5.5, 4.56, 0.53], "O20": [9.46, 5.87, 2.61], "O22": [9.72, 3.39, 9.42], "O23": [7.32, 4.31, 2.87], "O24": [9.96, 3.53, 2.52], "O25": [8.42, 2.88, 4.74], "O26": [3.66, 1.91, 3.27], "O27": [4.03, 0.19, 5.86], "O28": [0.95, 9.54, 8.11], "O29": [2.95, 4.61, 1.95], "O30": [4.9, 0.67, 10.72], "O31": [7.97, 2.55, 7.57], "O33": [7.92, 3.98, -0.19], "O34": [10.77, 4.58, 4.88], "O35": [10.44, 7.19, 7.62], "O36": [-0.18, 9.53, 10.77], "O37": [4.78, 0.08, 1.88], "O38": [7.24, 7.77, 7.12], "O39": [9.62, 7.65, 5.38], "O40": [2.28, 5.68, 4.76], "O41": [10.96, 7.85, 3.26], "O43": [3.46, 2.09, 0.48], "O44": [3.21, 6.15, 10.59], "O46": [5.15, 9.96, 4.09], "O47": [7.91, 1.87, 1.42], "O48": [0.7, 4.65, 9.53], "O49": [0.82, 6.12, 2.35], "O51": [4.57, 6.43, 3.19], "O53": [10.19, 0.61, 1.5], "O55": [1.78, 2.29, 9.12], "O57": [1.27, 3.32, 3.99], "O58": [4.27, 7.89, 5.37], "O59": [-0.25, 1.63, 10.54], "O60": [0.45, 3.72, 1.25], "O61": [7.15, 7.67, 3.92], "O62": [2.95, 10.85, 8.93], "O64": [10.38, 6.29, 0.04], "O65": [7.98, 1.15, 9.84], "O66": [2.41, 8.05, 2.97], "O67": [8.92, 9.77, 3.82], "O68": [8.2, 5.44, 5.58], "O71": [10.24, 1.01, 8.05], "O72": [2.43, 10.64, 3.92], "O73": [3.45, 4.57, 8.84], "O74": [2.75, 3.3, 6.3], "Ta76": [2.33, 2.83, 2.26], "Ta77": [4.42, 0.21, 3.9], "Ta79": [-0.15, 2.37, 2.79], "Ta81": [9.02, 4.58, 4.06], "Ta82": [5.38, 8.1, 3.76], "Ta83": [5.01, 9.88, 0.63], "Ta84": [4.85, 5.4, 10.0], "Ta88": [4.3, 3.77, 7.19], "Ta89": [6.9, 3.46, 1.33], "Ta91": [-0.12, 2.86, 9.06], "Ta92": [1.02, 4.21, 5.81], "Ta93": [10.83, 4.97, 1.37], "Ta95": [7.92, 3.82, 9.02], "Ta96": [2.73, 6.14, 3.0], "Ta98": [8.54, 0.34, 0.46], "Ta99": [8.46, 0.57, 8.0], "Ta100": [6.51, 8.6, 8.74], "Ta102": [9.1, 7.76, 3.38], "Ta103": [1.92, 6.0, 9.17], "Si105": [4.97, 1.5, 1.0]}}, {"charge": "0", "unpaired_electrons": 0, "carriers": "some trapped elsewhere in the film", "lowest_of_the_charges_tried_at_fermi_levels": "above 4.33 eV and below 4.57 eV", "formation_energy_in_r2scan_ev": 7.24, "bonds_of_the_added_Si": "O at 1.69, O at 1.70, O at 1.72, Ta at 2.77 Å", "new_bonds_between_anions": ["O30–Si105 at 1.71 Å", "O37–Si105 at 1.69 Å", "O43–Si105 at 1.70 Å"], "trapped_pairs": [{"what": "a pair of electrons", "mainly_on": [{"atom": "Ta79", "share": 0.29, "from_the_added_atom_angstrom": 5.5, "bonds": "O at 1.95, O at 1.98, O at 2.03, O at 2.07, O at 2.09, O at 2.16 Å"}, {"atom": "Ta76", "share": 0.28, "from_the_added_atom_angstrom": 3.2, "bonds": "O at 1.91, O at 1.92, O at 2.01, O at 2.08, O at 2.23, O at 2.26 Å"}]}, {"what": "a pair of electrons", "mainly_on": [{"atom": "Ta102", "share": 0.3, "from_the_added_atom_angstrom": 7.3, "bonds": "O at 1.88, O at 2.02, O at 2.03, O at 2.04, O at 2.10, O at 2.18 Å"}, {"atom": "Ta81", "share": 0.28, "from_the_added_atom_angstrom": 6.0, "bonds": "O at 1.95, O at 1.98, O at 2.00, O at 2.01, O at 2.10, O at 2.13 Å"}]}], "other_minima": [{"uncorrected_energy_over_this_in_hse06_ev": 0.68, "unpaired_electrons": 0, "carriers": "on or beside the defect"}], "unpaired_electrons_tried_in_either_method": [0, 2], "starts": {"HSE06": 2, "r²SCAN": 23}, "largest_force_ev_per_angstrom": 0.043, "relaxed_positions_of_atoms_that_moved_over_0.15_angstrom": {"O1": [8.19, 8.01, 9.72], "O2": [7.7, 10.13, 8.46], "O3": [4.23, 1.81, 8.29], "O4": [6.13, 1.21, 4.3], "O5": [5.72, 6.92, 9.41], "O6": [4.27, 5.5, 6.54], "O8": [8.55, 0.51, 5.92], "O9": [5.78, 9.43, 10.31], "O10": [3.13, 9.36, 11.05], "O11": [0.13, 3.29, 7.13], "O12": [9.45, 10.2, -0.01], "O13": [6.85, 10.62, 1.19], "O14": [0.43, 10.09, 2.1], "O15": [1.18, 1.23, 1.78], "O16": [8.83, 8.05, 1.44], "O17": [5.88, 4.11, 8.85], "O18": [5.5, 4.56, 0.52], "O20": [9.57, 5.87, 2.43], "O22": [9.72, 3.39, 9.44], "O23": [7.35, 4.39, 2.82], "O24": [10.01, 3.57, 2.44], "O25": [8.35, 3.01, 4.75], "O26": [3.66, 1.9, 3.26], "O27": [4.03, 0.21, 5.86], "O28": [0.95, 9.57, 8.11], "O29": [2.99, 4.6, 1.98], "O30": [4.9, 0.7, 10.72], "O31": [7.97, 2.58, 7.56], "O33": [7.91, 3.98, -0.2], "O34": [10.82, 4.63, 4.83], "O35": [10.46, 7.19, 7.64], "O37": [4.78, 0.08, 1.88], "O38": [7.19, 7.74, 7.12], "O39": [9.63, 7.66, 5.43], "O40": [2.27, 5.7, 4.74], "O41": [11.0, 7.79, 3.32], "O43": [3.45, 2.1, 0.49], "O44": [3.2, 6.14, 10.6], "O46": [5.17, 9.97, 4.09], "O47": [7.91, 1.87, 1.42], "O48": [0.69, 4.68, 9.53], "O49": [0.88, 6.15, 2.19], "O51": [4.57, 6.44, 3.17], "O52": [8.37, 5.47, 8.37], "O53": [10.18, 0.62, 1.49], "O55": [1.76, 2.31, 9.13], "O57": [1.26, 3.32, 3.99], "O58": [4.28, 7.89, 5.36], "O59": [-0.26, 1.61, 10.53], "O60": [0.52, 3.69, 1.2], "O61": [7.15, 7.68, 3.9], "O62": [2.96, 10.87, 8.94], "O64": [10.41, 6.28, -0.07], "O65": [7.98, 1.15, 9.83], "O66": [2.42, 8.06, 2.99], "O67": [8.92, 9.72, 3.87], "O68": [8.26, 5.42, 5.66], "O71": [10.23, 1.03, 8.04], "O72": [2.44, 10.63, 3.92], "O73": [3.45, 4.58, 8.84], "O74": [2.74, 3.3, 6.28], "Ta76": [2.31, 2.82, 2.27], "Ta77": [4.43, 0.22, 3.9], "Ta79": [-0.16, 2.38, 2.78], "Ta81": [9.07, 4.72, 3.97], "Ta82": [5.39, 8.11, 3.75], "Ta83": [5.01, 9.89, 0.62], "Ta84": [4.84, 5.41, 10.0], "Ta87": [9.69, 8.08, -0.16], "Ta88": [4.28, 3.77, 7.18], "Ta89": [6.91, 3.47, 1.32], "Ta91": [-0.13, 2.87, 9.06], "Ta92": [1.01, 4.23, 5.8], "Ta93": [10.9, 4.96, 1.23], "Ta95": [7.91, 3.85, 9.02], "Ta96": [2.74, 6.15, 2.99], "Ta98": [8.53, 0.34, 0.46], "Ta99": [8.45, 0.58, 7.99], "Ta100": [6.5, 8.61, 8.72], "Ta102": [9.12, 7.61, 3.39], "Ta103": [1.91, 6.01, 9.16], "Ta104": [7.14, 2.0, 5.62], "Si105": [4.96, 1.52, 1.01]}}, {"charge": "−1", "unpaired_electrons": 1, "carriers": "some trapped elsewhere in the film", "lowest_of_the_charges_tried_at_fermi_levels": "above 4.57 eV and below 4.65 eV", "formation_energy_in_r2scan_ev": 10.73, "correction_included_in_hse06_ev": 0.17, "bonds_of_the_added_Si": "O at 1.68, O at 1.70, O at 1.70, Ta at 2.75 Å", "new_bonds_between_anions": ["O30–Si105 at 1.70 Å", "O37–Si105 at 1.68 Å", "O43–Si105 at 1.70 Å"], "atoms_with_most_spin": [{"atom": "Ta78", "spin": 0.43, "from_the_added_atom_angstrom": 5.1, "bonds": "O at 1.95, O at 1.95, O at 1.95, O at 1.98, O at 2.12, O at 2.21 Å"}, {"atom": "Ta83", "spin": 0.13, "from_the_added_atom_angstrom": 3.0, "bonds": "O at 1.85, O at 1.85, O at 1.88, O at 2.08, O at 2.14, O at 2.22 Å"}], "trapped_pairs": [{"what": "a pair of electrons", "mainly_on": [{"atom": "Ta79", "share": 0.29, "from_the_added_atom_angstrom": 5.5, "bonds": "O at 1.95, O at 1.98, O at 2.03, O at 2.07, O at 2.08, O at 2.16 Å"}, {"atom": "Ta76", "share": 0.28, "from_the_added_atom_angstrom": 3.2, "bonds": "O at 1.91, O at 1.92, O at 2.01, O at 2.08, O at 2.22, O at 2.27 Å"}]}, {"what": "a pair of electrons", "mainly_on": [{"atom": "Ta102", "share": 0.3, "from_the_added_atom_angstrom": 7.3, "bonds": "O at 1.89, O at 2.02, O at 2.03, O at 2.04, O at 2.08, O at 2.19 Å"}, {"atom": "Ta81", "share": 0.28, "from_the_added_atom_angstrom": 6.0, "bonds": "O at 1.94, O at 1.98, O at 2.00, O at 2.01, O at 2.10, O at 2.14 Å"}]}], "other_minima": [{"uncorrected_energy_over_this_in_hse06_ev": 0.82, "unpaired_electrons": 1, "carriers": "on or beside the defect"}], "unpaired_electrons_tried_in_either_method": [1], "starts": {"HSE06": 3, "r²SCAN": 20}, "largest_force_ev_per_angstrom": 0.015, "relaxed_positions_of_atoms_that_moved_over_0.15_angstrom": {"O1": [8.19, 8.02, 9.72], "O2": [7.7, 10.14, 8.46], "O3": [4.23, 1.81, 8.3], "O4": [6.13, 1.22, 4.31], "O5": [5.73, 6.92, 9.41], "O6": [4.25, 5.49, 6.55], "O9": [5.75, 9.44, 10.29], "O10": [3.12, 9.44, 11.13], "O11": [0.12, 3.28, 7.14], "O12": [9.47, 10.2, -0.03], "O13": [6.89, 10.62, 1.18], "O14": [0.41, 10.11, 2.15], "O15": [1.19, 1.23, 1.79], "O16": [8.84, 8.05, 1.44], "O17": [5.89, 4.12, 8.86], "O18": [5.51, 4.58, 0.52], "O20": [9.57, 5.86, 2.44], "O22": [9.72, 3.39, 9.45], "O23": [7.35, 4.4, 2.82], "O24": [10.01, 3.56, 2.44], "O25": [8.34, 3.01, 4.75], "O26": [3.64, 1.91, 3.32], "O27": [4.02, 0.22, 5.88], "O28": [0.96, 9.54, 8.08], "O29": [2.99, 4.59, 1.99], "O30": [4.95, 0.75, 10.73], "O31": [7.99, 2.58, 7.56], "O32": [5.22, 8.6, 1.9], "O33": [7.93, 4.01, -0.19], "O34": [10.81, 4.63, 4.84], "O35": [10.42, 7.21, 7.64], "O37": [4.82, 0.13, 1.91], "O38": [7.17, 7.75, 7.12], "O39": [9.61, 7.65, 5.41], "O40": [2.28, 5.69, 4.74], "O41": [11.0, 7.78, 3.33], "O43": [3.47, 2.11, 0.52], "O44": [3.2, 6.18, 10.59], "O46": [5.18, 9.97, 4.13], "O47": [7.91, 1.89, 1.4], "O48": [0.69, 4.65, 9.54], "O49": [0.88, 6.14, 2.18], "O51": [4.57, 6.44, 3.17], "O52": [8.37, 5.47, 8.37], "O53": [10.19, 0.61, 1.5], "O55": [1.77, 2.29, 9.15], "O57": [1.25, 3.32, 4.0], "O58": [4.27, 7.89, 5.36], "O59": [-0.26, 1.61, 10.55], "O60": [0.52, 3.68, 1.21], "O61": [7.15, 7.68, 3.9], "O62": [2.97, 10.87, 8.96], "O64": [10.39, 6.26, -0.07], "O65": [7.98, 1.16, 9.82], "O66": [2.41, 8.05, 2.99], "O67": [8.91, 9.72, 3.88], "O68": [8.24, 5.42, 5.67], "O70": [5.1, 9.56, 7.76], "O71": [10.24, 1.02, 8.05], "O72": [2.46, 10.61, 3.92], "O73": [3.45, 4.57, 8.85], "O74": [2.73, 3.3, 6.3], "Ta76": [2.32, 2.82, 2.29], "Ta77": [4.43, 0.22, 3.92], "Ta79": [-0.16, 2.37, 2.79], "Ta80": [3.08, 1.24, 9.86], "Ta81": [9.07, 4.72, 3.98], "Ta82": [5.39, 8.12, 3.75], "Ta83": [5.01, 9.92, 0.63], "Ta84": [4.84, 5.42, 10.01], "Ta87": [9.7, 8.07, -0.16], "Ta88": [4.27, 3.76, 7.2], "Ta89": [6.93, 3.49, 1.32], "Ta91": [-0.12, 2.86, 9.08], "Ta92": [1.0, 4.23, 5.82], "Ta93": [10.9, 4.95, 1.24], "Ta95": [7.92, 3.85, 9.02], "Ta96": [2.74, 6.15, 2.99], "Ta98": [8.55, 0.35, 0.45], "Ta99": [8.46, 0.58, 7.99], "Ta100": [6.5, 8.62, 8.73], "Ta102": [9.12, 7.6, 3.39], "Ta103": [1.89, 6.01, 9.16], "Ta104": [7.14, 2.01, 5.63], "Si105": [4.99, 1.55, 1.03]}}, {"charge": "−2", "unpaired_electrons": 0, "lowest_of_the_charges_tried_at_fermi_levels": "above 4.65 eV", "formation_energy_in_r2scan_ev": 14.42, "correction_included_in_hse06_ev": 0.08, "bonds_of_the_added_Si": "Ta at 2.51, Ta at 2.57, Ta at 2.66, Ta at 2.76 Å", "unpaired_electrons_tried_in_either_method": [0], "starts": {"HSE06": 1, "r²SCAN": 13}, "largest_force_ev_per_angstrom": 0.039, "relaxed_positions_of_atoms_that_moved_over_0.15_angstrom": {"O15": [1.3, 1.51, 2.0], "O17": [6.43, 4.15, 9.54], "O18": [6.33, 5.58, 0.68], "O21": [1.94, -0.02, 10.79], "O23": [7.14, 4.16, 3.05], "O26": [3.82, 1.83, 3.34], "O37": [4.65, -0.27, 1.88], "O43": [2.54, 2.38, 0.02], "O47": [7.97, 2.03, 1.4], "O52": [8.49, 5.33, 8.14], "O59": [-0.11, 1.62, 10.58], "Ta76": [3.02, 2.65, 1.86], "Ta79": [-0.18, 2.48, 2.82], "Ta80": [3.23, 1.37, 9.92], "Ta81": [8.73, 4.45, 4.19], "Ta84": [5.08, 5.43, 10.31], "Ta89": [7.12, 3.82, 1.22], "Ta95": [8.25, 3.79, 9.12], "Ta100": [6.52, 8.53, 8.87], "Si105": [5.04, 2.78, 0.28]}}]}